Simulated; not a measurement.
{"material": "amorphous Zn₅₈Sn₂₆In₁₆ oxide", "nominal_atomic_percent": {"In": 6.84, "O": 57.26, "Sn": 11.11, "Zn": 24.79}, "how_its_cells_were_made": "The learned potential PET-MAD-S 1.6 cooled 6 melts of about 100 atoms (starting temperature 3100 to 3800 K) at 67 to 84 K/ps, with its pressure corrected to DFT's, to 45% of their starting temperature, and then to 300 K in a few ps. VASP, in r²SCAN+rVV10 without spin, then relaxed each glass's atoms and volume at 0 K. Springs kept the hot anions from pairing. So fast a quench leaves more disorder than a real glass has, and the composition may really crystallise or unmix.", "cell": "Number 1 of 6. One cell's values scatter about the glass's.", "atoms_in_the_cell": {"In": 6, "O": 55, "Sn": 11, "Zn": 24}, "structure": {"method": "A learned potential's quench, last relaxed in r²SCAN+rVV10 by our DFT code.", "cubic_cell_side_angstrom": 10.768, "positions_angstrom": {"In": [[9.95, 9.97, 3.88], [5.14, 1.66, 4.39], [8.8, 4.64, 1.15], [0.01, 10.38, 0.46], [1.47, 1.74, 5.11], [9.48, 7.53, 6.28]], "O": [[7.13, 7.76, 9.49], [7.27, 5.16, 2.95], [4.4, 9.7, 0.31], [1.85, 0.13, 1.24], [10.21, 0.66, 9.61], [0.65, 7.14, 5.53], [4.2, 7.02, 10.29], [6.84, 2.55, 3.4], [4.82, 7.4, 7.39], [9.05, 9.46, 7.1], [3.78, 0.61, 2.99], [9.33, 6.56, 2.33], [7.2, 10.51, 9.67], [6.04, 7.45, 4.43], [8.91, 2.66, 0.43], [0.17, 1.68, 6.68], [3.19, 6.01, 3.88], [9.74, 3.74, 2.8], [6.35, 9.91, 6.72], [4.25, 0.03, 8.49], [6.03, 1.97, 6.32], [9.97, 6.83, 8.3], [1.52, 3.97, 4.87], [3.42, 2.15, 5.79], [1.92, 6.5, 9.02], [6.55, 8.19, 1.69], [0.53, 8.58, 2.81], [7.67, 6.79, 6.91], [1.08, 1.87, 3.06], [2.87, 5.31, 6.75], [1.99, 3.76, 1.46], [6.38, 0.42, 1.28], [5.46, 4.6, 5.74], [6.1, 10.47, 3.88], [9.33, 4.27, 5.53], [7.43, 5.42, 10.58], [1.91, 6.71, 1.59], [3.6, 8.62, 2.56], [8.61, 1.51, 7.72], [1.03, 9.54, 7.69], [9.49, 8.72, 0.36], [1.07, 10.4, 4.74], [6.2, 2.27, 9.42], [10.36, 5.67, 0.1], [4.98, 4.62, 8.74], [8.59, 8.33, 4.42], [0.34, 4.17, 7.81], [8.01, 4.22, 8.12], [3.51, 9.06, 5.51], [1.22, 8.61, 10.63], [8.6, 0.57, 4.66], [4.97, 4.93, 1.11], [4.08, 3.32, 3.42], [9.46, 0.19, 2.08], [4.09, 2.0, 0.27]], "Sn": [[3.56, 4.35, 5.14], [8.11, 6.14, 8.81], [10.72, 7.35, 1.14], [3.74, 6.11, 8.4], [7.57, 7.1, 3.09], [5.35, 0.57, 10.16], [5.16, 9.91, 2.21], [9.51, 3.23, 7.15], [2.74, 1.91, 1.75], [3.04, 8.2, 0.57], [10.28, 0.12, 7.74]], "Zn": [[7.63, 9.09, 0.19], [7.64, 0.85, 2.84], [5.17, 3.63, 10.41], [1.71, 8.96, 5.99], [0.73, 8.01, 8.78], [1.49, 7.05, 3.71], [7.33, 9.17, 8.19], [9.96, 2.03, 1.95], [5.97, 6.39, 6.15], [6.87, 9.16, 5.09], [7.52, 0.72, 6.26], [5.76, 4.0, 2.59], [3.21, 5.21, 1.83], [2.11, 10.05, 3.06], [8.22, 3.75, 4.13], [0.95, 5.27, 6.32], [8.16, 1.63, 9.77], [4.52, 9.3, 7.19], [4.11, 7.67, 4.35], [4.43, 1.38, 7.25], [5.94, 6.58, 0.22], [6.18, 3.62, 7.49], [0.48, 5.24, 9.31], [0.84, 3.92, 3.06]]}}, "density": {"method": "The volume that VASP's r²SCAN+rVV10 gave after the learned potential's quench.", "known_error": "It was 4% from the measured density (root mean square) in 45 oxide glasses and dense films.", "g_per_cm3": 5.91}, "thermal_conductivity": {"method": "Calculated by the harmonic theory of Allen and Feldman, in r²SCAN+rVV10 without spin, by our plane-wave PAW DFT code. That relaxed the cell's atoms again at its volume, to 0.003 eV/Å, and found its force constants by perturbation theory, at 500 eV and Γ. They were interpolated to 4×4×4 wavevectors, with the long-ranged forces of the Born charges. A mode's diffusivity sums its couplings to the others by the heat flux, and we gave that sum's delta function a Gaussian's standard deviation of 0.98 meV, which is four spacings of the lower half of the modes. The modes have Bose–Einstein statistics, and the structure is frozen at every temperature. Anharmonicity, the long free paths of sound waves, any electrons' heat and a film's interfaces are left out.", "known_error": "It usually reads low, and it failed its check on films. For about 55 bulk oxide glasses at room temperature, it gave a median 0.8 of the measured value, and 0.65 to 1.1 for eight in ten. About a quarter of those were measured as diffusivities, which we multiplied by our own heat capacities. For 19 oxide and nitride films the median was 0.8 too, but that range was 0.5 to 1.6, and it predicted the changes between one laboratory's films no better than assuming none. In–Zn and In–Ga–Zn oxides read 0.45 to 0.75, and no oxide of Hf or Zr could be checked. Other temperatures are nearly unchecked, and the cold values can be much lower still, as Si₃N₄'s was at 100 K.", "at_300_k_w_per_m_k": 0.75, "along_x_y_and_z_at_300_k_w_per_m_k": [0.746, 0.814, 0.69], "by_temperature_w_per_m_k": {"100 K": 0.447, "150 K": 0.571, "200 K": 0.655, "250 K": 0.711, "300 K": 0.75, "400 K": 0.796, "500 K": 0.821, "600 K": 0.836}}, "dielectric_response": {"method": "Perturbation theory in r²SCAN+rVV10 by our DFT code, on a shifted 2×2×2 mesh, with the ions' part from the harmonic modes at Γ. One soft mode can dominate that part in a cell.", "known_error": "These weren't themselves checked against measurements. In 356 oxide cells both constants were a median 2% above those of a method in VASP, whose static constant erred by about 25% against measured oxides. That one was 1.6 to 1.8 times too high for five of nine films with much La or Zr, and only 0.4 to 0.6 of the four highest measured constants, those of Nb₂O₅, SrTa₂O₆, LaLuO₃ and a bismuth borate.", "electronic_dielectric_constant": 4.28, "static_dielectric_constant": 13.2, "mean_born_charges_e": {"In": 3.17, "O": -2.05, "Sn": 3.86, "Zn": 2.12}}, "run_times": ["r²SCAN+rVV10 relaxation, perturbation theory with a field and Allen–Feldman sums in our DFT code (96 atoms): 612 s on 16 vCPUs (AMD EPYC)."]}